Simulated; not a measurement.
{"material": "amorphous Zn₀.₈Y₀.₂O₁.₁ on GaN", "family": "amorphous insulators on GaN and silicon carbide", "design": {"channel": "GaN", "host": "Zn", "guest": "Y", "share": 0.2, "nitrogen": 0}, "what": "one cell of amorphous Zn₀.₈Y₀.₂O₁.₁", "formula": "Y12Zn48O66", "method": "Quenched from the melt with the learned potential PET-MAD, which also gave the vibrations, and relaxed with its cell in r²SCAN (our DFT code). The gap with vibrations is from one snapshot, so its difference from the gap at rest is noisy. A gap is at Γ. It passes over one filled level for every 20 anions, and up to as many empty ones that are spread over fewer than ten atoms. The optical permittivity is from r²SCAN in VASP.", "check_against_measurements": {"summary": "Barriers for holes were compared with 18 photoemission values from three groups, mostly of simple oxides on GaN. A change of insulator within one group's values was 0.63 eV off, against 1.03 eV for predicting no change, but among the metal oxides alone it was hardly better than predicting no change. Barriers for electrons failed the same check (1.6 eV off, no better than no change), and oxynitrides, the interface's own dipole and the other properties are unchecked.", "properties": {"barrier for holes": {"bar": "missed, with an error in a change of 0.63 eV, where 0.5 was allowed and predicting no change gives 1.03", "least_change_taken_as_resolved": "0.65 eV"}}, "failed": {"barrier for electrons": "an error in a change of 1.63 eV, against a bar of 0.50 and 1.60 for predicting no change"}}, "known_limit": "Against 12 measured cases on GaN and SiC, ten of this method's conduction edges were within about 0.8 eV, as often high as low. MgO's was about 3 eV too low, and that of an oxide of Al and Ti 1.5 eV too high. So a change in the barrier for electrons between insulators was no better than predicting none.", "caveats": ["By our own rule, a cell is partly crystallised if its cations' strongest Bragg peak is over half a perfect crystal's. Glassy ones have 0.15 to 0.4 of it, and some lie between.", "The hybrid's gaps of these glasses can miss those of real films by about 2 eV either way. Silica's is 9.9 eV against a measured 8.9 (Afanas'ev and Stesmans, 2000), and MgO's barriers on GaN are 2.3 eV for holes and 0.1 for electrons, against a measured 1.2 and 2.8 (Supardan and colleagues, 2019)."], "quench_ps": 15.3, "partly_crystallised": false, "density_g_cm3": 5.441, "optical_permittivity_zz": 4.12, "gap_ev": {"r2scan": 1.899, "hse06": 3.076, "dielectric_dependent_pbe0": 3.733, "dielectric_dependent_pbe0_with_vibrations": 3.595}, "cations": {"Y": {"anions_around": 6.5, "median_bond_angstrom": 2.314}, "Zn": {"anions_around": 3.917, "median_bond_angstrom": 1.983}}, "largest_force_left_ev_angstrom": 0.047, "structure_from_learned_potential": {"lattice_angstrom": [[11.708, 0.0, 0.0], [0.0, 11.708, 0.0], [0.0, 0.0, 11.708]], "sites_fractional": [["Zn", 0.93, 0.7656, 0.3859], ["Zn", 0.9274, 0.9761, 0.1166], ["Zn", 0.1613, 0.295, 0.4181], ["O", 0.1249, 0.7478, 0.0287], ["O", 0.2074, 0.7049, 0.264], ["O", 0.704, 0.0393, 0.862], ["Y", 0.3314, 0.3064, 0.1011], ["O", 0.9497, 0.9743, 0.9432], ["O", 0.418, 0.3882, 0.9486], ["O", 0.0854, 0.4283, 0.3351], ["Zn", 0.0844, 0.4061, 0.1648], ["Zn", 0.4127, 0.9127, 0.5815], ["O", 0.7613, 0.9399, 0.1132], ["O", 0.1793, 0.5802, 0.5102], ["Zn", 0.4336, 0.6847, 0.5326], ["Zn", 0.3088, 0.8077, 0.3544], ["Zn", 0.5744, 0.0816, 0.4809], ["O", 0.6947, 0.5407, 0.5896], ["Zn", 0.9452, 0.4509, 0.4263], ["O", 0.5578, 0.2569, 0.4718], ["Zn", 0.5619, 0.4669, 0.5069], ["Zn", 0.9225, 0.1956, 0.3527], ["O", 0.3081, 0.796, 0.5175], ["Zn", 0.7359, 0.6203, 0.4424], ["O", 0.192, 0.9459, 0.3547], ["O", 0.6671, 0.7688, 0.7547], ["O", 0.2125, 0.4437, 0.6982], ["O", 0.6742, 0.7325, 0.2678], ["Zn", 0.6627, 0.057, 0.0196], ["O", 0.4012, 0.8139, 0.021], ["O", 0.3482, 0.1484, 0.9679], ["Zn", 0.9684, 0.1031, 0.8356], ["O", 0.9503, 0.8488, 0.2405], ["Zn", 0.5282, 0.0843, 0.2351], ["O", 0.6465, 0.7666, 0.9815], ["Zn", 0.83, 0.4868, 0.6748], ["O", 0.4439, 0.6615, 0.6958], ["O", 0.8495, 0.6398, 0.1069], ["O", 0.3134, 0.3335, 0.4434], ["O", 0.6709, 0.4707, 0.0825], ["O", 0.6608, 0.0142, 0.6072], ["Y", 0.7872, 0.8676, 0.877], ["Zn", 0.1174, 0.8486, 0.2339], ["O", 0.2344, 0.9255, 0.9019], ["Zn", 0.5781, 0.0468, 0.7519], ["Zn", 0.1629, 0.7389, 0.5681], ["Zn", 0.0113, 0.6352, 0.8038], ["Zn", 0.8962, 0.7608, 0.6097], ["O", 0.8436, 0.3391, 0.3476], ["Y", 0.5461, 0.8076, 0.1401], ["Y", 0.2824, 0.6443, 0.0881], ["Zn", 0.1957, 0.2802, 0.6908], ["O", 0.1438, 0.9798, 0.1235], ["O", 0.9445, 0.3989, 0.5834], ["Zn", 0.8629, 0.2442, 0.0911], ["Zn", 0.1092, 0.2266, 0.9572], ["O", 0.8006, 0.4368, 0.8337], ["O", 0.1447, 0.2517, 0.1069], ["Y", 0.2821, 0.0525, 0.7759], ["O", 0.9008, 0.1221, 0.1976], ["O", 0.9344, 0.2431, 0.9366], ["Zn", 0.9421, 0.4121, 0.934], ["Y", 0.3392, 0.9838, 0.0678], ["O", 0.9089, 0.099, 0.4901], ["O", 0.1251, 0.1687, 0.813], ["O", 0.2341, 0.4698, 0.1331], ["Y", 0.375, 0.5006, 0.7873], ["Y", 0.0908, 0.027, 0.4874], ["O", 0.3247, 0.6404, 0.8996], ["Zn", 0.3372, 0.0279, 0.3516], ["Zn", 0.4306, 0.2779, 0.3496], ["O", 0.4658, 0.6171, 0.1417], ["O", 0.5737, 0.2194, 0.7643], ["O", 0.8842, 0.7086, 0.8897], ["Zn", 0.4427, 0.2409, 0.867], ["Zn", 0.8227, 0.036, 0.6172], ["O", 0.4588, 0.4315, 0.6308], ["Zn", 0.664, 0.8445, 0.6124], ["O", 0.1229, 0.7452, 0.7392], ["Zn", 0.2229, 0.7608, 0.8681], ["Y", 0.8018, 0.4999, 0.2212], ["O", 0.436, 0.559, 0.4278], ["Zn", 0.6056, 0.6134, 0.705], ["Zn", 0.6186, 0.316, 0.1311], ["Zn", 0.9587, 0.2355, 0.5988], ["O", 0.3489, 0.2222, 0.723], ["Zn", 0.0783, 0.5035, 0.6216], ["O", 0.8867, 0.9028, 0.7061], ["Y", 0.7369, 0.5964, 0.946], ["Y", 0.7452, 0.2464, 0.8384], ["O", 0.4756, 0.3679, 0.2095], ["Zn", 0.9897, 0.6557, 0.0242], ["O", 0.447, 0.9421, 0.7487], ["Zn", 0.5142, 0.5077, 0.0221], ["O", 0.6536, 0.2028, 0.249], ["O", 0.4108, 0.0539, 0.4961], ["O", 0.5621, 0.5708, 0.8684], ["O", 0.0481, 0.5303, 0.9252], ["Zn", 0.3167, 0.4728, 0.5284], ["Zn", 0.0919, 0.9041, 0.9804], ["O", 0.5294, 0.0039, 0.0911], ["Zn", 0.685, 0.3081, 0.3776], ["O", 0.6527, 0.4848, 0.356], ["O", 0.8893, 0.5993, 0.3679], ["O", 0.705, 0.2226, 0.0216], ["O", 0.925, 0.3998, 0.1134], ["Zn", 0.0503, 0.8918, 0.7135], ["O", 0.7786, 0.7801, 0.489], ["O", 0.0874, 0.1671, 0.3462], ["O", 0.6353, 0.9993, 0.3454], ["Y", 0.4889, 0.7643, 0.8577], ["O", 0.1175, 0.2154, 0.5634], ["O", 0.3708, 0.1512, 0.2384], ["Zn", 0.6409, 0.8402, 0.386], ["Zn", 0.115, 0.1172, 0.2002], ["Zn", 0.8044, 0.7828, 0.1769], ["O", 0.1654, 0.9833, 0.6525], ["O", 0.5381, 0.8142, 0.5109], ["Zn", 0.7513, 0.0593, 0.2463], ["Zn", 0.1636, 0.5719, 0.3456], ["Zn", 0.5021, 0.5279, 0.2765], ["Zn", 0.4712, 0.2642, 0.6202], ["O", 0.4038, 0.8942, 0.2509], ["O", 0.943, 0.6106, 0.6553], ["O", 0.8685, 0.1657, 0.7187], ["O", 0.0266, 0.8249, 0.5097]]}, "structure_after_r2scan": {"lattice_angstrom": [[11.782, 0.007, 0.028], [0.007, 11.562, 0.117], [0.028, 0.117, 11.787]], "sites_fractional": [["Zn", 0.9312, 0.7645, 0.388], ["Zn", 0.925, 0.9769, 0.1158], ["Zn", 0.1609, 0.296, 0.4168], ["O", 0.126, 0.7452, 0.0244], ["O", 0.2077, 0.7053, 0.2624], ["O", 0.7017, 0.0397, 0.8624], ["Y", 0.3313, 0.308, 0.1017], ["O", 0.949, 0.9727, 0.9464], ["O", 0.4162, 0.39, 0.9477], ["O", 0.0808, 0.4283, 0.3317], ["Zn", 0.083, 0.4052, 0.1622], ["Zn", 0.4121, 0.9119, 0.5822], ["O", 0.7595, 0.941, 0.1175], ["O", 0.1782, 0.578, 0.5066], ["Zn", 0.4364, 0.6842, 0.5358], ["Zn", 0.3088, 0.8024, 0.3557], ["Zn", 0.5728, 0.0802, 0.4802], ["O", 0.6929, 0.538, 0.5905], ["Zn", 0.9444, 0.4494, 0.4262], ["O", 0.5561, 0.2574, 0.4732], ["Zn", 0.5606, 0.4692, 0.5056], ["Zn", 0.9244, 0.1953, 0.3514], ["O", 0.3089, 0.7942, 0.5184], ["Zn", 0.7354, 0.6193, 0.4419], ["O", 0.1928, 0.9459, 0.3547], ["O", 0.6699, 0.7684, 0.7548], ["O", 0.2069, 0.447, 0.706], ["O", 0.6738, 0.7309, 0.2693], ["Zn", 0.663, 0.0556, 0.02], ["O", 0.4043, 0.8151, 0.0211], ["O", 0.3448, 0.1498, 0.9696], ["Zn", 0.9672, 0.1043, 0.8371], ["O", 0.951, 0.8492, 0.2413], ["Zn", 0.5284, 0.0847, 0.2348], ["O", 0.6477, 0.7684, 0.9807], ["Zn", 0.8306, 0.4857, 0.6738], ["O", 0.4465, 0.662, 0.6978], ["O", 0.8504, 0.6416, 0.1074], ["O", 0.3114, 0.3418, 0.4304], ["O", 0.6717, 0.4726, 0.0846], ["O", 0.6612, 0.0171, 0.6077], ["Y", 0.7878, 0.8678, 0.8752], ["Zn", 0.1173, 0.8502, 0.2367], ["O", 0.2357, 0.9241, 0.9028], ["Zn", 0.5776, 0.0472, 0.7514], ["Zn", 0.1631, 0.738, 0.5673], ["Zn", 0.0092, 0.634, 0.8037], ["Zn", 0.8949, 0.7629, 0.6097], ["O", 0.842, 0.338, 0.3496], ["Y", 0.5481, 0.8068, 0.1394], ["Y", 0.285, 0.6472, 0.0886], ["Zn", 0.1942, 0.2824, 0.6924], ["O", 0.1453, 0.9793, 0.123], ["O", 0.9448, 0.3991, 0.5833], ["Zn", 0.8619, 0.2436, 0.0915], ["Zn", 0.1127, 0.2225, 0.9578], ["O", 0.8002, 0.4369, 0.8332], ["O", 0.146, 0.2512, 0.1057], ["Y", 0.281, 0.0511, 0.7749], ["O", 0.8998, 0.1205, 0.2002], ["O", 0.9358, 0.2393, 0.9399], ["Zn", 0.9417, 0.4082, 0.933], ["Y", 0.3399, 0.9834, 0.0681], ["O", 0.9124, 0.0994, 0.4924], ["O", 0.1242, 0.1658, 0.8143], ["O", 0.2333, 0.4714, 0.1342], ["Y", 0.3706, 0.5016, 0.7859], ["Y", 0.0929, 0.0263, 0.4874], ["O", 0.328, 0.6417, 0.9001], ["Zn", 0.3397, 0.0237, 0.3501], ["Zn", 0.4319, 0.277, 0.3492], ["O", 0.4676, 0.6177, 0.1393], ["O", 0.5718, 0.2217, 0.7653], ["O", 0.8851, 0.7084, 0.8901], ["Zn", 0.4403, 0.2412, 0.8676], ["Zn", 0.8219, 0.0393, 0.6175], ["O", 0.4519, 0.4338, 0.6252], ["Zn", 0.6647, 0.845, 0.6121], ["O", 0.1233, 0.7431, 0.7375], ["Zn", 0.2198, 0.7584, 0.8669], ["Y", 0.8024, 0.4997, 0.2216], ["O", 0.4383, 0.5665, 0.4236], ["Zn", 0.6077, 0.6123, 0.7068], ["Zn", 0.6191, 0.3163, 0.1301], ["Zn", 0.9615, 0.2337, 0.5988], ["O", 0.3477, 0.2246, 0.7248], ["Zn", 0.0772, 0.5034, 0.6216], ["O", 0.8881, 0.9038, 0.7067], ["Y", 0.7381, 0.5956, 0.9464], ["Y", 0.7429, 0.246, 0.8382], ["O", 0.4763, 0.3686, 0.2069], ["Zn", 0.9901, 0.6544, 0.0239], ["O", 0.4463, 0.9425, 0.7474], ["Zn", 0.5143, 0.5074, 0.021], ["O", 0.6531, 0.2039, 0.2502], ["O", 0.4096, 0.0546, 0.4935], ["O", 0.5654, 0.5712, 0.8691], ["O", 0.0457, 0.528, 0.9255], ["Zn", 0.318, 0.4766, 0.5205], ["Zn", 0.0934, 0.9062, 0.981], ["O", 0.5287, 0.0056, 0.0926], ["Zn", 0.6844, 0.3073, 0.3783], ["O", 0.652, 0.4842, 0.3573], ["O", 0.8866, 0.5994, 0.3674], ["O", 0.7058, 0.2232, 0.0216], ["O", 0.9236, 0.3995, 0.1139], ["Zn", 0.0497, 0.8914, 0.712], ["O", 0.7782, 0.7799, 0.4902], ["O", 0.0877, 0.1675, 0.3456], ["O", 0.6339, 0.9992, 0.3463], ["Y", 0.4898, 0.7641, 0.8589], ["O", 0.1205, 0.2171, 0.564], ["O", 0.3725, 0.1513, 0.2387], ["Zn", 0.6395, 0.8374, 0.3862], ["Zn", 0.1187, 0.1152, 0.203], ["Zn", 0.8056, 0.7825, 0.18], ["O", 0.1675, 0.9812, 0.6515], ["O", 0.5391, 0.8161, 0.513], ["Zn", 0.7507, 0.0594, 0.2479], ["Zn", 0.1633, 0.5688, 0.3421], ["Zn", 0.5044, 0.5283, 0.2747], ["Zn", 0.472, 0.2654, 0.6228], ["O", 0.4043, 0.8893, 0.2511], ["O", 0.943, 0.6109, 0.6559], ["O", 0.8675, 0.1674, 0.7201], ["O", 0.0268, 0.8257, 0.5097]]}, "run_times": ["r²SCAN and HSE06 on the channel's crystal in our DFT code (4 atoms): 11 s on 16 vCPUs (Intel Xeon).", "melt, quench and vibrations of the glass with PET-MAD, 6 runs (126 atoms): 2,283 to 2,630 s each on 4 vCPUs (AMD EPYC).", "r²SCAN relaxation of the glass in our DFT code, 6 runs (126 atoms): 142 to 496 s each on 16 vCPUs (Intel Xeon).", "levels of the glass in our DFT code, once with HSE06 and twice with dielectric-dependent PBE0, 6 runs (126 atoms): 652 to 1,145 s each on 16 vCPUs (Intel Xeon).", "melt and quench of the insulator on the channel with PET-MAD, 10 runs (303 atoms): 1,214 to 1,772 s each on 16 vCPUs (AMD EPYC).", "r²SCAN relaxation of the stack in our DFT code, 10 runs (393 atoms): 318 to 1,704 s each on 16 vCPUs (Intel Xeon)."]}